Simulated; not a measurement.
{"formula": "Cs4InAsCl12", "space_group": "P4/mmm", "property": "relaxed structure and formation energy", "method": {"name": "r²SCAN+rVV10", "program": "dft"}, "notes": ["A learned potential took the relaxation's first steps, and DFT finished it. No distortion of lower symmetry was looked for, except any that an order of spins or orbitals brings, so the crystal may be unstable against one.", "The hull is built from a list of measured and predicted phases of these elements, in the same method. Most of those were relaxed by a learned potential and then loosely by DFT, which in a few left the potential's cell as it was.", "A label such as Cl1 counts that element's sites, in the structure's order.", "The formation energy is relative to bcc Cs, fcc In, grey As and Cl₂ molecules.", "Our list of phases has no other structure of this formula, so none was compared."], "caution": "Some of these results are doubtful; see the notes after them.", "values": {"formation_energy_eV_per_atom": -1.694, "energy_above_hull_meV_per_atom": 0, "cohesive_energy_eV_per_atom": 3.06, "band_gap_eV": 0.72, "density_g_per_cm3": 3.59, "volume_Å3_per_atom": 29.49, "magnetic_order": "none", "dimensions_of_bonding": 3, "is_polar": false, "nearest_neighbours_Å": {"As–Cl": 2.26, "In–Cl": 2.52, "Cs–Cl": 3.48}, "neighbours": {"Cs": "12 Cl at 3.48 to 3.71 Å [CsCl₁₂ cuboctahedron]", "In": "6 Cl (4 at 2.52 and 2 at 2.56 Å) [InCl₆ octahedron]", "As": "6 Cl (2 at 2.26 and 4 at 2.28 Å) [AsCl₆ octahedron]", "Cl1 and Cl3": "1 In at 2.52 to 2.56 Å and 4 Cs at 3.48 to 3.65 Å", "Cl2 and Cl4": "1 As at 2.26 to 2.28 Å and 4 Cs at 3.67 to 3.71 Å"}, "lowest_mixture_of_other_formulas": [{"formula": "Cs2AsCl6", "space_group": "Fm-3m", "share_of_atoms": 0.5, "formation_energy_eV_per_atom": -1.558, "structure_is_by_analogy": true}, {"formula": "Cs3In2Cl9", "space_group": "R-3c", "share_of_atoms": 0.389, "formation_energy_eV_per_atom": -1.942, "structure_is_from": "the Materials Project"}, {"formula": "CsCl3", "space_group": "Pnma", "share_of_atoms": 0.111, "formation_energy_eV_per_atom": -1.332, "structure_is_by_analogy": true}], "energy_above_that_mixture_meV_per_atom": -12}, "structure": {"cell": {"a": 7.293, "c": 9.978}, "sites": [["Cs", "4i", 0, 0.5, 0.2345], ["In", "1a", 0, 0, 0], ["As", "1d", 0.5, 0.5, 0.5], ["Cl", "2g", 0, 0, 0.2567], ["Cl", "2h", 0.5, 0.5, 0.2731], ["Cl", "4j", 0.2448, 0.2448, 0], ["Cl", "4k", 0.279, 0.279, 0.5]], "relaxed_in": "r²SCAN+rVV10", "before_relaxation": {"source": "a guess, made by putting other elements into another crystal's structure, and relaxing or resizing it with learned potentials", "space_group": "P4/mmm", "cell": {"a": 7.372, "c": 10.264}, "sites": [["Cs", "4i", 0, 0.5, 0.2301], ["In", "1a", 0, 0, 0], ["As", "1d", 0.5, 0.5, 0.5], ["Cl", "2g", 0, 0, 0.2497], ["Cl", "2h", 0.5, 0.5, 0.28], ["Cl", "4j", 0.2422, 0.2422, 0], ["Cl", "4k", 0.2824, 0.2824, 0.5]]}}, "notes_on_the_results": {"notes": ["The relaxed crystal is itself among the listed phases, one built by analogy with a form of Cs₄InSbCl₁₂.", "No moments survive from a start with parallel spins.", "Whether the band gap is direct is left open, since the calculated cell is nearly 4 copies of a smaller one, whose bands it folds together.", "At its size, the gap in r²SCAN+rVV10 is typically 20 to 40% too narrow, by our tests, and can be under half the real one."], "on_the_method": {"known_error": "On compounds with a large volume per atom in our tests, it missed measured formation enthalpies by 0.06 eV per atom and volumes by 1.7% on average. Its competing phases and elements may have used any of our builds. Put on one zero, their energies agreed within 0.13 meV per atom in nine of ten, but about one magnetic run in fifty ended in another state."}}, "run_times": {"relaxation_and_ground_state": ["The learned potential PET-MAD, first guess at the structure, which DFT may not use (18 atoms): 16 s on 4 vCPUs (AMD EPYC).", "r²SCAN+rVV10 single point, 2 runs (18 atoms): 32 s (3×3×3 k-mesh, spin-polarised) and 39 s (72 k-points) on 4 vCPUs (Intel Xeon).", "r²SCAN+rVV10 relaxation (18 atoms, 36 k-points, 6 steps): 21 s on 16 vCPUs (Intel Xeon).", "r²SCAN+rVV10 single point with band energies, 2 runs (18 atoms, 54 k-points): 8 s (bands at 45 k-points) and 10 s (bands at 12 k-points) on 16 vCPUs.", "Together these used 16 vCPU-minutes."]}}